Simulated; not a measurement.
{"formula": "Ti3Cu2Au2", "space_group": "I4/mmm", "property": "Mössbauer parameters", "of": {"nucleus": "197Au"}, "method": {"name": "r²SCAN", "program": "dft", "known_error": "Those of linear gold(I) were 11 to 38% too small, and those of square-planar gold(III) up to 1.9 mm/s off, most of all where the measured one is near zero. These runs use the DFT code's usual PAW data, as the ground state did."}, "notes": ["The hyperfine field rests on the calculated magnetic order, leaves out its orbital and dipolar parts, which can be as large, and isn't given as a value. It has hardly been tested at this nucleus, and may be several times off.", "Spin–orbit coupling is left out, which can move the gradients at and beside Au. In our tests it moved some heavy elements' by next to nothing, and Bi's in Bi₂Se₃ by over half.", "The gradients are those of the magnetic state, whose order, uneven filling of the orbitals or slight distortion can give a site a gradient or an asymmetry that the structure's symmetry forbids.", "The line was fitted to shifts from −1.47 to +2.45 mm/s, so one outside that range may be further off.", "The remaining notes are on the crystal's structure and ground state.", "r²SCAN can give a metal moments that are too large, or that the real one lacks, and can choose the wrong order."], "caution": "The crystal's structure or ground state is in some doubt; see the notes after the results.", "values": {"sites": {"Au": {"isomer_shift_mm_per_s": null, "quadrupole_splitting_mm_per_s": -1.8, "Vzz_1e21_V_per_m2": -16.9, "asymmetry": 0, "Vzz_axis": "along c (towards a neighbouring Ti)", "contact_hyperfine_field_T": null}}}, "structure": {"cell": {"a": 3.24, "c": 20.338}, "sites": [["Ti", "2a", 0, 0, 0], ["Ti", "4e", 0, 0, 0.2911], ["Cu", "4e", 0, 0, 0.4354], ["Au", "4e", 0, 0, 0.1358]], "relaxed_in": "r²SCAN", "starting_structure": "a calculated one, made by putting other elements into a structure from the Materials Project or the Crystallography Open Database and relaxing it with the learned potential PET-OMat"}, "ground_state": {"method": "r²SCAN", "program": "dft", "energy_above_hull_meV_per_atom": 0, "magnetic_order": "antiferromagnetic", "kind_of_order_is_decided_in_this_method": false}, "notes_on_the_results": {"notes": ["The parameters are for atoms at rest. Velocities are for the γ ray of 77.3 keV. The splitting has the sign of eQVzz, for the ground level's tabulated quadrupole moment Q of +547 mb (Stone, IAEA, INDC(NDS)-0833, 2021).", "At Au the isomer shift comes out as +4.98 mm/s.", "At Au the calculation gives a contact hyperfine field of size 4.7 T.", "By Löwdin's projections in the DFT code, Au's d orbitals hold 9.58 electrons, and dxy + dx²−y² − (dxz + dyz)/2 − dz² is +0.06, with z along the axis of Vzz. These counts move charge from anions to cations, so they compare only between sites with like neighbours, and to about 0.03 electron. A positive imbalance makes Vzz more positive, but uneven p orbitals, which aren't counted, often outweigh it.", "The isomer shift is against a source in Pt, from the density at the nucleus by a straight line that is fitted to the measured shifts of 12 sites. It misses those by nearly a fifth of their range, so the shift isn't given as a value.", "The remaining notes are on the crystal's structure and ground state.", "The magnetic order is undecided, since the lowest states are too close to rank with confidence."]}, "run_times": {"this_property": ["r²SCAN single point with electric field gradients (14 atoms, 900 k-points, spin-polarised): 47 s on 16 vCPUs (Intel Xeon).", "r²SCAN single point with electric field gradients on a coarser k-mesh as a check (14 atoms, 484 k-points, spin-polarised): 92 s on 4 vCPUs (Intel Xeon).", "r²SCAN single point (14 atoms, 512 k-points, spin-polarised): 35 s on 16 vCPUs (AMD EPYC).", "Together these used 28 vCPU-minutes."]}}